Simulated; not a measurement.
{"formula": "Fe6GaGe", "space_group": "P4/mmm", "property": "magnetic ground state among collinear orders", "method": {"name": "r²SCAN", "program": "dft", "known_error": "On metals of V to Ni other than oxides and halides in our tests, it told rightly whether a magnet has a net moment or is an antiferromagnet in 82 of 96, made strong magnets' net moments 14% too large on average, and gave moments to 13 of 22 that have no magnetic order. Its competing phases and elements may have used one too. Put on one zero, their energies agreed within 0.13 meV per atom in nine of ten, but about one magnetic run in fifty ended in another state."}, "notes": ["The moments are spins alone, and a site's is that within a sphere whose radius is about 0.4 of its atom's shortest bond.", "A label such as Fe1 counts that element's sites, in the structure's order.", "Moments that are too large can reverse the polarisation's sign, as they do in iron.", "r²SCAN puts the magnetic metals Cr, Fe and Co too low in energy beside many of their compounds, so one that has been made can seem unstable, most of all where that element is among its competing phases.", "In our tests r²SCAN made most magnetic metals' net moments too large, a few by over half. A weak moment can be several times too large, and even a large one may not be real."], "caution": "Some of these results are doubtful; see the notes after them.", "values": {"magnetic_order": "ferromagnetic", "kind_of_order_is_decided_in_this_method": true, "net_moment_μB_per_formula_unit": 15.0, "magnetisation_T": 1.81, "site_moments_μB": {"Fe1": 2.7, "Fe2": 2.7, "Fe3": 2.58, "Ga": -0.09, "Ge": -0.07}, "spin_polarisation_at_fermi_level_percent": -35, "list_of_orders": [{"order": "parallel spins", "energy_meV_per_magnetic_atom": 0}, {"order": "spins opposed in 1/4 of the Fe1–Fe3 pairs at 2.50 Å, 1/4 of the Fe2–Fe3 pairs at 2.52 Å and none of the Fe3–Fe3 pairs at 2.65 Å", "energy_meV_per_magnetic_atom": 99}, {"order": "spins opposed in half of the Fe1–Fe3 pairs at 2.50 Å, none of the Fe2–Fe3 pairs at 2.52 Å and all of the Fe3–Fe3 pairs at 2.65 Å", "energy_meV_per_magnetic_atom": 103}, {"order": "spins opposed in all of the Fe1–Fe3 pairs at 2.50 Å, none of the Fe2–Fe3 pairs at 2.52 Å and none of the Fe3–Fe3 pairs at 2.65 Å", "energy_meV_per_magnetic_atom": 193}]}, "structure": {"cell": {"a": 4.249, "c": 5.363}, "sites": [["Fe", "1a", 0, 0, 0], ["Fe", "1d", 0.5, 0.5, 0.5], ["Fe", "4i", 0, 0.5, 0.2471], ["Ga", "1b", 0, 0, 0.5], ["Ge", "1c", 0.5, 0.5, 0]], "relaxed_in": "r²SCAN", "starting_structure": "a calculated one from the Open Quantum Materials Database"}, "ground_state": {"method": "r²SCAN", "program": "dft", "energy_above_hull_meV_per_atom": 49}, "notes_on_the_results": {"notes": ["By their coarse meshes of k-points, the list's energies can be several meV off.", "The polarisation is averaged over about 0.1 eV, and is negative since it favours the minority spin.", "In a separate calculation of its elastic constants at 0 K, a strain lowered the structure's energy, so it came out mechanically unstable. These values are for it undistorted.", "The crystal lies 49 meV per atom above another structure of this formula, one built by analogy with a form of Ni₆AlGe, in space group P4/mmm too but with its atoms arranged differently.", "This is the lowest state found from 16 collinear starts. The list's distances and energies, per Fe, are from rougher runs with fewer k-points, on the structure relaxed from parallel spins. With the two compared states relaxed and with the full k-points, the best other state of short period (spins opposed in 1/4 of the Fe1–Fe3 pairs at 2.50 Å, 1/4 of Fe2–Fe3 at 2.52 Å and half of Fe3–Fe3 at 2.65 Å) lies 126 meV per Fe higher. An order that turns over less often, as with two layers up and two down, lies closer to parallel spins, at +79 meV per Fe with the full k-points, but isn't counted as the best other state. At least one more order whose period is longer than the shortest in its direction lies closer too, and isn't counted either. The list leaves out further states, from +147 up."]}}